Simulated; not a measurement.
{"formula": "K2Cd2O3", "space_group": "P2_1/c", "property": "Bader charges", "method": {"name": "r²SCAN, with Bader's analysis of the density", "program": "our DFT code", "known_error": "In our tests on over 100 crystals, our DFT code's and VASP's mean charges of an element differed by 0.01 e in the median, and by about 0.3 e at most, in perchlorates, where our DFT code's match a calculation with all the electrons."}, "notes": ["Sites are numbered by element in the order of the structure's list, and are given only where an element's atoms differ by 0.05 e or more.", "A Bader charge is not an oxidation state: in a salt it's usually smaller, and in an alloy it also counts how the atoms share the space.", "Our own script averages the atoms' charges, and gives any maximum of the density on a bond between two like atoms of a non-metal or metalloid to those atoms.", "The remaining notes are on the crystal's structure and ground state.", "The gap of an oxide of Zn, Cd, In or tetravalent Sn in r²SCAN is often half the real one."], "structure": {"cell": {"a": 6.423, "b": 6.629, "c": 6.768, "beta": 117.88}, "sites": [["K", "4e", 0.1596, 0.1546, 0.4118], ["Cd", "4e", 0.3386, 0.6262, 0.5773], ["O", "2a", 0, 0, 0], ["O", "4e", 0.3704, 0.5986, 0.2626]], "relaxed_in": "r²SCAN", "starting_structure": "a measured one from the Crystallography Open Database"}, "values": {"mean_charges_e": {"K": 0.81, "Cd": 1.12, "O": -1.29}, "charges_of_unlike_sites_e": {"O1": -1.33, "O2": -1.27}, "mean_basin_volumes_Å3": {"K": 20.0, "Cd": 18.5, "O": 16.8}}, "ground_state": {"method": "r²SCAN", "program": "our DFT code", "energy_above_hull_meV_per_atom": 0, "magnetic_order": "none"}, "run_times": {"this_property": ["Our DFT code, r²SCAN single point with Bader charges (14 atoms, 144 k-points): 26 s on 4 vCPUs (AMD EPYC)."]}}